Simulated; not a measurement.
{"formula": "W4Cr5", "space_group": "I4/mmm", "property": "magnetic ground state among collinear orders", "method": {"name": "r²SCAN", "program": "dft", "known_error": "On metals of V to Ni other than oxides and halides in our tests, it told rightly whether a magnet has a net moment or is an antiferromagnet in 82 of 96, made strong magnets' net moments 14% too large on average, and gave moments to 13 of 22 that have no magnetic order. Its competing phases and elements may have used any of our builds. Put on one zero, their energies agreed within 0.13 meV per atom in nine of ten, but about one magnetic run in fifty ended in another state."}, "notes": ["The moments are spins alone, and a site's is that within a sphere whose radius is about 0.4 of its atom's shortest bond.", "A label such as Cr1 counts that element's sites, in the structure's order.", "The values with spin–orbit coupling rest on a further run, with no atom moved and the spins started along c. All the others leave it out.", "r²SCAN puts the magnetic metals Cr, Fe and Co too low in energy beside many of their compounds, so one that has been made can seem unstable, most of all where that element is among its competing phases.", "Plain r²SCAN's moments in the antiferromagnetic metals that we tested were about right where the measured ones are large, but 1 to 2 μB too high where those are about 2 μB or less. Plain r²SCAN also gives moments, small or large, to many metals that have no magnetic order.", "r²SCAN's large moments on Cr made several metals' volumes over 5% too large in our tests."], "caution": "Some of these results are doubtful; see the notes after them.", "values": {"magnetic_order": "antiferromagnetic", "kind_of_order_is_decided_in_this_method": true, "net_moment_μB_per_formula_unit": 0.0, "site_moments_μB": {"W": [0.46, -0.46], "Cr1": [2.54, -2.54], "Cr2": [1.82, -1.82]}, "with_spin_orbit": {"sizes_of_spin_moments_μB": {"W": 0.45, "Cr": {"from": 1.81, "to": 2.52}}}, "without_it_on_the_same_k_points": {"sizes_of_spin_moments_μB": {"W": 0.47, "Cr": {"from": 1.82, "to": 2.53}}}, "list_of_orders": [{"order": "the ground state's order (spins opposed in all of the Cr1–Cr2 pairs at 2.57 Å and all of the Cr2–Cr2 pairs at 2.66 Å)", "energy_meV_per_magnetic_atom": -116}, {"order": "spins opposed in all of the Cr1–Cr2 pairs at 2.57 Å and none of the Cr2–Cr2 pairs at 2.66 Å (0.5 to 1.4 μB on Cr)", "energy_meV_per_magnetic_atom": -6.7}, {"order": "spins opposed in all of the Cr1–Cr2 pairs at 2.57 Å and none of the Cr2–Cr2 pairs at 2.66 Å (0.6 to 1.4 μB on Cr)", "energy_meV_per_magnetic_atom": -6.7}, {"order": "no moments", "energy_meV_per_magnetic_atom": 0}]}, "structure": {"cell": {"a": 9.12, "c": 3.053}, "sites": [["W", "8i", 0.328, 0, 0], ["Cr", "2a", 0, 0, 0], ["Cr", "8h", 0.3347, 0.3347, 0]], "relaxed_in": "r²SCAN", "starting_structure": "a calculated one from the Alexandria database"}, "ground_state": {"method": "r²SCAN", "program": "dft", "energy_above_hull_meV_per_atom": 160}, "notes_on_the_results": {"notes": ["By their coarse meshes of k-points, the list's energies can be several meV off.", "Spins are opposed in all of the Cr1–Cr2 pairs at 2.62 Å and in all of the Cr2–Cr2 pairs at 2.67 Å. The spins form alternating (001) layers, 1.5 Å apart.", "This is the lowest state found from 20 collinear starts. The list's distances and energies, per Cr, are from rougher runs with fewer k-points, on the structure relaxed from parallel spins. With the two compared states relaxed and with the full k-points, this state lies 154 meV per Cr below the state without moments."]}}